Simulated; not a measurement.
{"property": "capture of carriers at a defect's level", "host": "In₀.₅Ga₀.₅As, with In and Ga in alternate (001) planes (the real alloy is mostly random)", "formula": "InGaAs2", "space_group": "P-4m2", "defect": "Ga on a site of As", "symbol": "Ga_As", "level": "(0/-1)", "series": ["Capture at the levels of Ga_As in In₀.₅Ga₀.₅As, with In and Ga in alternate (001) planes (the real alloy is mostly random)", "Capture at the (0/-1) level of Ga_As in In₀.₅Ga₀.₅As, with In and Ga in alternate (001) planes (the real alloy is mostly random), alone and with a neighbouring defect", "Capture at the (0/-1) level of defects on a site of As in In₀.₅Ga₀.₅As, with In and Ga in alternate (001) planes (the real alloy is mostly random)", "Capture at the (0/-1) level of Ga on an anion's site, in several hosts"], "method": "Every value is calculated by DFT, and not measured, in our plane-wave PAW DFT code. Each is under its method's name: the screened hybrid HSE06; DD-r²SCAN, which is r²SCAN with a share of 1/ε∞ = 0.086 of unscreened exact exchange; the middle-range hybrid HISS; or plain r²SCAN, whose gap is too narrow. The cell has 216 sites, on r²SCAN's lattice, with one mean-value k-point and smooth cutoffs centred on 300 eV (HSE06 and HISS) and 360 eV (DD-r²SCAN and r²SCAN). The defect's runs and the band edges take large frozen cores for As. Each charge's start came from a search of many sites, shapes and spins in r²SCAN and HSE06. HSE06 relaxed those starts. To find two states that a downhill path joins, one charge's structure is then given the other charge and relaxed. Each method relaxed both states at those spins, and followed each along the line through the minima, with closed shells kept unpolarised. Lower electronic states were searched for at both minima's structures, and not at the other points. The points take a looser SCF tolerance than the default, which moved a test's energy by under 0.2 meV. Where the carrier leaves its orbital on the defect, the difference of the two curves is extended as a straight line. Levels have Kumagai and Oba's correction (Phys. Rev. B 89, 195205), and count from that method's own band edges. The ions beyond the cell are added, as a second vibration that a point charge displaces, to the relaxation energies, Huang–Rhys factors, light, barriers and cross-sections. Cross-sections follow Alkauskas, Yan and Van de Walle (Phys. Rev. B 90, 075202), on each method's anharmonic curves. All take HSE06's electron–phonon coupling with the bands within 26 meV of the edge, uncorrected for the cell's charge, and a point charge's Sommerfeld factor at HSE06's harmonic mean mass. That analysis is by our own code. There is no spin–orbit coupling, dispersion term, vibrational entropy or narrowing of the gap by vibrations.", "lab_check": {"result": "This kind missed most of the marks that were set before it was compared with measurements. Only its levels passed. The figures are HSE06's, mostly for Si, Ge and GaN, and no gate oxide or silicon nitride was checked.", "levels": "Passed in HSE06 and DD-r²SCAN, and missed in the other two. 55 of 57 were found, and missed by 0.13 eV on average (10% of the gap), and by up to 0.67. DD-r²SCAN's missed by 0.13, HISS's by 0.18 and r²SCAN's by 0.28. Differences within a host missed by 0.14 eV, which is 90% of their mean size, though those over 0.2 eV had the right sign in 93% of pairs. The only three in oxides (Ga₂O₃ and ZnO) were all about 0.4 eV too shallow (34 to 71% of their depth). HSE06's gaps of GaN and AlN are 8% too narrow, and the other hybrids' 5 to 16% too wide. Oxides' gaps may be further off.", "relaxation_energies": "Missed. 20 were too large by 0.17 eV on average (53% of the measured mean), as an offset and not a factor, and the other hybrids' were larger still. In GaN about 0.07 eV of that comes from how the measured ones are defined. Changes within a host were good to 28%, and those over 0.1 eV had the right sign in 96% of pairs. Ten phonon energies were 37% too low, largely as they leave out the ions beyond the cell.", "light": "Missed. All 16 energies were too low, by 0.45 eV on average (17%; DD-r²SCAN's missed by 12% and HISS's by 11%) and by up to 1.3 in ZnO, though changes over 0.2 eV within a host all had the right sign. Ten widths in GaN were within 11% on average, but their order was unreliable.", "cross_sections": "Missed badly. 30 of 44 got a value. The 16 that release under three times their relaxation energy were off by a median factor of 10, and by up to 10⁵. The other 14 were off by a median factor of about 6,000, and by up to 10¹⁰ or more, nearly all too low, as were all 7 at attractive centres.", "barriers": "Missed. The cross-sections' own had a value for only 11, which missed by 0.02 eV on average, or as much as their size. Of the 16 classical barriers on the curves, 8 were under 0.1 eV, and the rest were 0.12 to 2.3 eV. So a high barrier or a small cross-section here doesn't show that the real capture is slow."}, "known_error": "A random sample, of 69 levels of 25 defects, was repeated in HSE06 in a cell about twice as large, at one k-point. In gaps over 2 eV the levels moved by 0.3% of the gap on average, the relaxation energies by 1.5% of their mean and the barriers by 5% of theirs. In narrower gaps those were 1.3%, 7% and 27%, the last mostly in a few cases. Cross-sections typically moved under twofold, but at worst by over 10⁵ (in Ge). By the later, fuller set of those repeats, about one in nine distances between the minima, and one in seven Huang–Rhys factors, moved by 10% or more. Searching 26 crossings in all coordinates changed their barriers by about 20% of their mean, and lowered 5 by over 0.1 eV. In a small cell, VASP's HSE06 repeated 172 sums of the two relaxation energies to 0.3% of their mean in the wider gaps, and to 0.5% in the narrower. In one more it ended in another electronic state, and was 55% higher. A barrier that rests on an extended curve is rough. Searching 47 defects again, with three times the random moves, found a state that was over 0.1 eV lower at 5 of their 154 stable charges (3%), all in oxides.", "definitions": "Q is the mass-weighted distance along the straight line from the higher charge's minimum (x = 0) to the lower's (x = 1). A charge's relaxation energy is its energy at the other's structure above its own minimum. Its phonon energy is from the cell's curvature along Q about that minimum, and its Huang–Rhys factor counts the phonons in its relaxation. A barrier on the curves is the least classical energy at which the two states meet, with the carrier at its band's edge. Tunnelling or a crossing off the line can make a real activation energy far lower, and a repulsive centre's field adds to it. Marcus's is (released − λ)²/4λ, for the mean relaxation energy λ, where the two are within twofold. A capture is inverted if it releases more than the final charge's relaxation energy. Light's energies are vertical ones, between the level and that band's edge. They're given where they lie in the gap and both charges keep the carrier on the defect, and don't show that it glows. A width is at half height, for a Gaussian. It takes one vibration along the line for all those in the cell, and so is narrower than they would give wherever soft and stiff ones both take part. A cross-section is for direct capture by many phonons alone, into one final structure, and is the coefficient over √(3kT/m), with the density-of-states mass. It leaves out capture through excited or hydrogen-like states, other vibrations, Auger capture and light, so a real one can be far larger. The carrier is taken to be in its band, though many oxides trap holes by themselves. A host's atom between the sites, with an empty site beside it, has sometimes just swung aside by about 1 Å, with its bonds whole. A small v is a vacancy.", "notes_with_values_in_HSE06_unless_they_name_another_method": ["Some of these results are doubtful; see the notes after them."], "band_gap_eV": {"HSE06": 0.63, "DD-r²SCAN": 0.65, "HISS": 0.95, "r²SCAN": 0.3}, "level_above_valence_band_eV": {"HSE06": 0.6, "DD-r²SCAN": 0.53, "HISS": 0.68, "r²SCAN": 0.38}, "distance_between_the_minima_u½Å": {"HSE06": 4.66, "DD-r²SCAN": 4.18, "HISS": 4.37, "r²SCAN": 3.93}, "longest_move_of_an_atom_Å": {"HSE06": 0.18, "DD-r²SCAN": 0.16, "HISS": 0.18, "r²SCAN": 0.14}, "part_of_each_relaxation_energy_from_ions_beyond_the_cell_eV": 0.02, "states": [{"charge": 0, "net_spin_μB": 0, "structure_in_HSE06": "One Ga lies 0.32 Å from a 4-fold site of As, with 2 Ga at 2.42 Å and 2 In at 2.77 to 2.78 Å.", "relaxation_energy_eV": {"HSE06": 0.21, "DD-r²SCAN": 0.18, "HISS": 0.24, "r²SCAN": 0.14}, "phonon_energy_meV": {"HSE06": 9, "DD-r²SCAN": 9, "HISS": 10, "r²SCAN": 8}, "Huang_Rhys_factor": {"HSE06": 23.0, "DD-r²SCAN": 18.0, "HISS": 23.0, "r²SCAN": 15.0}}, {"charge": -1, "net_spin_μB": 1, "structure_in_HSE06": "One Ga lies on a 4-fold site of As, with 2 Ga at 2.41 Å and 2 In at 2.63 Å.", "relaxation_energy_eV": {"HSE06": 0.26, "DD-r²SCAN": 0.23, "HISS": 0.29, "r²SCAN": 0.19}, "phonon_energy_meV": {"HSE06": 10, "DD-r²SCAN": 10, "HISS": 11, "r²SCAN": 10}, "Huang_Rhys_factor": {"HSE06": 25.0, "DD-r²SCAN": 21.0, "HISS": 25.0, "r²SCAN": 19.0}}], "electron_capture": {"reaction": "Ga_As(0) + e⁻ → Ga_As(-1)", "centre": "neutral", "energy_released_eV": {"HSE06": 0.03, "DD-r²SCAN": 0.12, "HISS": 0.26, "r²SCAN": -0.08}, "barrier_on_the_curves_eV": {"HSE06": 0.05, "DD-r²SCAN": 0.01, "HISS": 0.0, "r²SCAN": 0.09}, "Marcus's_barrier_eV": {"HSE06": 0.05, "DD-r²SCAN": 0.01, "HISS": 0.0, "r²SCAN": 0.09}, "absorbed_light_that_frees_the_carrier_eV": {"HSE06": 0.24, "DD-r²SCAN": 0.3, "HISS": 0.5, "r²SCAN": 0.06}, "doubts_on_the_cross_section": "The coupling along the line is very weak, as it is where symmetry forbids it, so other vibrations, or a band just past the edge, may carry the capture. With the coupling at Ga_As(0) instead, HSE06 gives 1.8e-22 cm².", "direct_multiphonon_cross_section_at_300_K_cm²": {"HSE06": "under 1e-24", "DD-r²SCAN": 4.5e-24, "HISS": 1.1e-23}, "in_HSE06": {"coupling_eV_per_u½Å": 0.0, "coupling_taken_at": "Ga_As(-1)", "Sommerfeld_factor_at_300_K": 1.0}}, "hole_capture": {"reaction": "Ga_As(-1) + h⁺ → Ga_As(0)", "centre": "attractive", "energy_released_eV": {"HSE06": 0.6, "DD-r²SCAN": 0.53, "HISS": 0.68, "r²SCAN": 0.38}, "barrier_rests_on_an_extended_curve_in": "HSE06, DD-r²SCAN, HISS and r²SCAN", "barrier_on_the_curves_eV": {"HSE06": "0.2 to 0.4, by where the extension begins", "DD-r²SCAN": 0.23, "HISS": 0.37, "r²SCAN": 0.13}, "Marcus's_barrier_eV": {"HSE06": 0.14, "DD-r²SCAN": 0.13, "HISS": 0.17, "r²SCAN": 0.07}, "emitted_light_eV": {"HSE06": 0.39, "DD-r²SCAN": 0.35, "HISS": 0.44, "r²SCAN": 0.24}, "its_width_at_0_K_eV": {"HSE06": 0.11, "DD-r²SCAN": 0.1, "HISS": 0.12, "r²SCAN": 0.09}, "doubts_on_the_cross_section": "An attractive centre often captures much faster through its hydrogen-like states.", "direct_multiphonon_cross_section_at_300_K_cm²": {"DD-r²SCAN": 1.6e-16, "HISS": 4.4e-18, "r²SCAN": 3.9e-15}, "its_range_among_the_hybrids_in_decades": 1.6, "in_HSE06": {"coupling_eV_per_u½Å": 0.013, "coupling_taken_at": "Ga_As(0)", "Sommerfeld_factor_at_300_K": 3.6}}, "agreement_between_methods": {"the_level_lies": {"in the gap's upper half": "HSE06, DD-r²SCAN and HISS", "outside the gap": "r²SCAN"}, "the_lower_barrier_on_the_curves_is": {"the electron's": "DD-r²SCAN and HISS", "neither, within 0.05 eV or both too high": "r²SCAN"}, "the_electron's_capture_is": {"not inverted": "HSE06, DD-r²SCAN, HISS and r²SCAN"}, "the_hole's_capture_is": {"inverted": "HSE06, DD-r²SCAN, HISS and r²SCAN"}, "range_of_λ_among_the_hybrids_as_percent_of_its_mean": 26}, "atoms_in_HSE06": {"orbital_that_takes_the_carrier": "By Löwdin's projections at x = 0.5 and one k-point, which can make like atoms differ, it has 24% on Ga1 (mostly p), 12% on In2 (mostly p), 12% on In1 (mostly p), 9% on As2 (mostly p) and 9% on As1 (mostly p), and 8% on the half of the atoms that is furthest from the defect.", "bonds_and_near_distances_that_change_most_Å_from_0_to_-1": ["In2–Ga1 2.776 → 2.633", "In1–Ga1 2.774 → 2.633", "In4–As2 2.683 → 2.629", "In3–As1 2.682 → 2.629", "In1–As1 2.736 → 2.695", "In2–As2 2.735 → 2.695"], "columns": "atom | place at x = 0, in Å from the defect's middle | move to x = 1, in Å | moments at x = 0 and 1, in μB | Bader charges likewise", "nearest_atoms": ["Ga1 | 0.00 0.00 0.00 | 0.00 0.00 0.18 | 0.00 0.23 | -0.06 -0.09", "Ga2 | 0.00 2.16 -1.09 | 0.00 -0.08 0.05 | 0.00 0.01 | 0.58 0.56", "Ga3 | 0.00 -2.16 -1.08 | 0.00 0.08 0.06 | 0.00 0.01 | 0.58 0.56", "In1 | 1.79 0.00 2.12 | 0.12 0.00 -0.12 | 0.00 0.14 | 0.64 0.61", "In2 | -1.79 0.00 2.12 | -0.11 0.00 -0.12 | 0.00 0.14 | 0.64 0.61", "As1 | 3.88 0.00 0.35 | 0.16 0.00 0.00 | 0.00 0.09 | -0.79 -0.81", "As2 | -3.88 0.00 0.35 | -0.16 0.00 0.00 | 0.00 0.09 | -0.79 -0.81", "In3 | 6.07 0.01 1.90 | 0.09 0.00 0.00 | 0.00 0.02 | 0.83 0.83", "In4 | -6.07 0.01 1.90 | -0.09 0.00 0.00 | 0.00 0.02 | 0.83 0.83"]}, "curves_in_HSE06": {"columns": "x | Q in u½Å | the cell's energy in eV above its own minimum, of Ga_As(0) | of Ga_As(-1). Brackets mark a point that the curve leaves out, as one charge's electrons are changing their state there or before it, and a dash one that wasn't obtained.", "points": ["-3.70 | -17.21 | 2.629 | –", "-2.69 | -12.50 | 1.392 | –", "-1.73 | -8.04 | 0.591 | (1.474)", "-0.83 | -3.88 | 0.140 | 0.780", "0.00 | 0.00 | 0.000 | 0.242", "0.25 | 1.16 | 0.013 | 0.137", "0.50 | 2.33 | 0.050 | 0.061", "0.75 | 3.49 | 0.112 | 0.015", "1.00 | 4.66 | 0.196 | 0.000", "1.76 | 8.18 | 0.568 | 0.137", "2.59 | 12.08 | (1.110) | 0.575", "3.57 | 16.61 | – | (1.161)", "5.21 | 24.27 | – | (2.916)"]}, "repeats": {"HSE06_in_64_sites_at_one_k_point": {"level_above_valence_band_eV": 0.65, "distance_u½Å": 3.99, "relaxation_energies_eV": [0.21, 0.26], "barriers_eV": {"electron": 0.07, "hole": 0.41}, "sum_of_that_cell's_own_two_relaxation_energies_at_those_structures_eV": {"HSE06 in our DFT code": 0.416, "HSE06 in VASP 6.6.1, at 600 eV": 0.415}}}, "host_crystal": {"primitive_cell_Å": ["4.1530 0.0000 0.0000", "0.0000 4.1530 0.0000", "0.0000 0.0000 5.9224"], "supercell_matrix": [[3, -3, 0], [3, 3, 0], [0, 0, 3]], "nearest_image_Å": 17.6, "means_over_directions_in_HSE06": {"optical_permittivity": 11.64, "static_permittivity": 14.2, "mean_longitudinal_optical_phonon_meV": 32}, "masses_of_one_band_and_valley_in_HSE06": {"electron": {"density_of_states": 0.037, "harmonic_mean": 0.037}, "hole": {"density_of_states": 0.45, "harmonic_mean": 0.088}}}, "notes_on_the_results": {"notes_with_values_in_HSE06_unless_they_name_another_method": ["In r²SCAN the level lies outside the gap, so one of the two charges would give up its carrier to a band.", "In this host bonds that should be equal can come out slightly unequal. "]}, "run_times": ["HSE06 relaxation and search for lower electronic states in our DFT code, 3 runs (216 atoms): 30 to 32 s each on one H200.", "HSE06 in our DFT code: both charges' relaxations, the points of both curves, and the searches for lower electronic states, 2 runs (64 to 216 atoms): 67 to 237 s each on one H200.", "HSE06 relaxation of the perfect supercell, and band edges in the primitive cell, in our DFT code, 2 runs (64 to 216 atoms): 19 s each on one H200.", "HSE06 electron–phonon couplings with the band edges in our DFT code (216 atoms): 192 s on one H200.", "DD-r²SCAN in our DFT code: both charges' relaxations, the points of both curves, and the searches for lower electronic states (216 atoms): 549 s on one H200.", "DD-r²SCAN relaxation of the perfect supercell, and band edges in the primitive cell, in our DFT code (216 atoms): 24 s on one H200.", "HISS in our DFT code: both charges' relaxations, the points of both curves, and the searches for lower electronic states (216 atoms): 295 s on one H200.", "HISS relaxation of the perfect supercell, and band edges in the primitive cell, in our DFT code (216 atoms): 28 s on one H200.", "r²SCAN in our DFT code: both charges' relaxations, the points of both curves, and the searches for lower electronic states (216 atoms): 1,908 s on 32 vCPUs (AMD EPYC).", "r²SCAN relaxation of the perfect supercell, and band edges in the primitive cell, in our DFT code (216 atoms): 65 s on 32 vCPUs (AMD EPYC)."]}